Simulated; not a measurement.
{"formula": "BaCu8Mg2V6O26", "space_group": "Pm", "property": "magnetic ground state among collinear orders", "method": {"name": "r²SCAN", "program": "dft", "known_error": "On insulators without a U in our tests, it told rightly whether a magnet has a net moment or is an antiferromagnet in 124 of 135, missed measured ordered moments by 0.4 μB on average, and gave an order to 9 of 22 that really have none. Its competing phases and elements may have used any of our builds. Put on one zero, their energies agreed within 0.13 meV per atom in nine of ten, but about one magnetic run in fifty ended in another state."}, "notes": ["The moments are spins alone, and a site's is that within a sphere whose radius is about 0.4 of its atom's shortest bond.", "A label such as Cu1 counts that element's sites, in the structure's order."], "caution": "Some of these results are doubtful; see the notes after them.", "structure": {"cell": {"a": 8.303, "b": 5.972, "c": 10.744, "beta": 98.36}, "sites": [["Ba", "1a", -0.003, 0, -0.0006], ["Cu", "1a", 0.0936, 0, 0.692], ["Cu", "1a", 0.3429, 0, 0.5284], ["Cu", "1b", 0.6324, 0.5, 0.6468], ["Cu", "1b", 0.8796, 0.5, 0.4739], ["Cu", "2c", 0.3796, 0.2474, 0.8204], ["Cu", "2c", 0.5934, 0.2534, 0.3559], ["Mg", "1a", 0.2945, 0, 0.2395], ["Mg", "1b", 0.6808, 0.5, 0.9527], ["V", "1a", 0.6099, 0, 0.0841], ["V", "1a", 0.6674, 0, 0.7136], ["V", "1a", 0.9581, 0, 0.376], ["V", "1b", 0.0146, 0.5, 0.7977], ["V", "1b", 0.3039, 0.5, 0.4623], ["V", "1b", 0.3501, 0.5, 0.092], ["O", "1a", 0.0564, 0, 0.2513], ["O", "1a", 0.1055, 0, 0.5111], ["O", "1a", 0.3288, 0, 0.7064], ["O", "1a", 0.4475, 0, 0.9723], ["O", "1a", 0.5431, 0, 0.2428], ["O", "1a", 0.5761, 0, 0.5608], ["O", "1a", 0.8695, 0, 0.7166], ["O", "1b", 0.1069, 0.5, 0.4707], ["O", "1b", 0.3999, 0.5, 0.6152], ["O", "1b", 0.4273, 0.5, 0.9349], ["O", "1b", 0.5143, 0.5, 0.201], ["O", "1b", 0.6453, 0.5, 0.4691], ["O", "1b", 0.8711, 0.5, 0.6631], ["O", "1b", 0.9134, 0.5, 0.9202], ["O", "2c", 0.1391, 0.2655, 0.8131], ["O", "2c", 0.2447, 0.2634, 0.1115], ["O", "2c", 0.3569, 0.2493, 0.3885], ["O", "2c", 0.616, 0.2487, 0.7884], ["O", "2c", 0.7256, 0.2228, 0.0599], ["O", "2c", 0.8297, 0.2258, 0.3695]], "relaxed_in": "r²SCAN", "starting_structure": "a calculated one from the Materials Project"}, "values": {"magnetic_order": "ferrimagnetic", "kind_of_order_is_decided_in_this_method": true, "net_moment_μB_per_formula_unit": 0.0, "site_moments_μB": {"Cu1": 0.66, "Cu2": -0.61, "Cu3": 0.6, "Cu4": -0.66, "Cu5": 0.65, "Cu6": -0.65, "O3": 0.24, "O5": -0.11, "O6": -0.06, "O7": 0.04, "O8": -0.03, "O9": 0.07, "O10": 0.12, "O12": -0.23, "O15": 0.07, "O17": -0.07, "O18": 0.07, "O20": -0.08}, "list_of_orders": [{"order": "spins opposed in none of the Cu1–Cu2 pairs at 2.88 Å, none of the Cu4–Cu6 pairs at 2.93 Å, all of the Cu3–Cu4 pairs at 2.94 Å, all of the Cu1–Cu5 pairs at 2.96 Å and none of the Cu5–Cu6 pairs at 5.78 Å", "energy_meV_per_magnetic_atom": -16.1}, {"order": "spins opposed in none of the Cu1–Cu2 pairs at 2.88 Å, none of the Cu4–Cu6 pairs at 2.93 Å, all of the Cu3–Cu4 pairs at 2.94 Å, all of the Cu1–Cu5 pairs at 2.96 Å and all of the Cu5–Cu6 pairs at 5.78 Å", "energy_meV_per_magnetic_atom": -16.1}, {"order": "spins opposed in all of the Cu1–Cu2 pairs at 2.88 Å, none of the Cu4–Cu6 pairs at 2.93 Å, all of the Cu3–Cu4 pairs at 2.94 Å, none of the Cu1–Cu5 pairs at 2.96 Å and none of the Cu5–Cu6 pairs at 5.78 Å", "energy_meV_per_magnetic_atom": -15.8}, {"order": "the ground state's order (spins opposed in all of the Cu1–Cu2 pairs at 2.88 Å, none of the Cu4–Cu6 pairs at 2.93 Å, all of the Cu3–Cu4 pairs at 2.94 Å, none of the Cu1–Cu5 pairs at 2.96 Å and all of the Cu5–Cu6 pairs at 5.78 Å)", "energy_meV_per_magnetic_atom": -15.8}, {"order": "parallel spins", "energy_meV_per_magnetic_atom": 0}]}, "ground_state": {"method": "r²SCAN", "program": "dft", "energy_above_hull_meV_per_atom": 19}, "notes_on_the_results": {"notes": ["By their coarse meshes of k-points, the list's energies can be several meV off.", "Its opposed Cu moments are equal, as in an antiferromagnet, and it counts as ferrimagnetic only because no symmetry relates their sites. Spins are opposed in all of the Cu1–Cu2 pairs at 2.90 Å and in none of the Cu4–Cu6 pairs at 2.92 Å.", "No state is clearly lower than this one, of those found from 68 collinear starts. The list's distances and energies, per Cu, are from rougher runs with fewer k-points, on the structure relaxed from parallel spins. With the two compared states relaxed and with the full k-points, this state lies 17.2 meV per Cu below parallel spins. The order that is lowest in the list has no final run to set against this one, so the pattern of the opposed spins is in doubt. The list leaves out further states, from −15.0 up.", "Without a U, the gap in r²SCAN of a compound with moments on an open d shell can be several times too narrow."]}}